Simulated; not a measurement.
{"step": "NH2* + O* → NH* + OH*", "face": "Ru(0001)", "about": "Part of a network of reactions for the thermal atomic layer deposition of Ru on itself. The slab was cut from the crystal at rev-vdW-DF2's lattice (a = 2.711, c = 4.276 Å), and is 6.4 Å thick, with its lowest 50% of atoms held. In rev-vdW-DF2's tests of this slab with Cl, CO and an adatom, a finer k-mesh than the energies' moved an energy of adsorption by up to 0.01 eV (0.5%), a wider cell (where the site was the same) by 0.01 eV (0.6%), and more held layers by 0.07 eV (3.3%), where the percentages are of those energies' mean size.", "method": "Plane-wave PAW DFT in our DFT code. rev-vdW-DF2 made the structures and vibrations, from starts that learned potentials proposed, and r²SCAN+rVV10, optB88-vdW and RPBE are single points on those structures. optB88-vdW is close kin to rev-vdW-DF2, so their agreement shows little, and RPBE has no dispersion, so it binds large fragments too weakly. A star marks what is adsorbed. Each fragment is alone in its cell on a clean face, where a film that grows is crowded and rough. Energies are electronic, with no zero-point energy unless they say so. The slab is Ru64, with its lowest 32 atoms held, in a cell of 1.02 nm² by 22.5 Å, with a dipole correction. Its k-mesh is 2×2 shifted for structures and 3×3 shifted for energies, which are extrapolated from a Gaussian smearing of 0.2 eV. Each energy had a search for lower electronic states. rev-vdW-DF2's also tested for a magnet, and the other methods have spin only where it found one. Wavenumbers are with the slab held still, so by the reduced mass the stretch of a bond to one of its atoms is too low, by up to about half where that atom is much the lighter. Reactants and products are each at their lowest found, and apart, from runs that aren't among those timed here. Atoms count as bonded within 1.22 times the sum of their covalent radii plus 0.1 Å, and hollows of different stacking aren't told apart.", "search": "The learned potential PET-MAD began 18 scans and 40 guesses with the bonds half made, and refined the lowest, which it also tried at 24 other places. Another learned potential climbed from 32 copies of the lowest tops. DFT tried 2 of the lowest paths, and a lower one may exist. Moves between sites and conformers are taken to be faster than the step. One calculator jumped between all these structures, which is the likely cause of any warning on its trajectory's energy.", "known_errors": ["Against 15 barriers of small molecules on Ru, Rh, Ir and NiAl, derived from measurements (three are those of functionals that match molecular beams, one of them RPBE), the mean absolute error was 0.41 eV (46% of the mean size) in rev-vdW-DF2, 0.50 (55%) in r²SCAN+rVV10, 0.35 (39%) in optB88-vdW and 0.16 (18%) in RPBE. On average rev-vdW-DF2 put the 7 from the gas 0.56 eV (77%) too low, the 5 splittings on the surface 0.29 eV (31%) too low and the 3 recombinations 0.28 eV (22%) too high. In rev-vdW-DF2, 29 differences between them of over 0.2 eV (0.87 on average) were 58% off, and 86% had the right sign. So rev-vdW-DF2 missed our pass mark (0.2 eV and 25%, with differences under 50% off and 85% right in sign). RPBE met it. Trends between faces are barely tested. No measured case had a halogen, a precursor or a large ligand, or was on Mo or a silicide.", "A random 162 steps were searched again on PET-MAD alone, about three times as hard and from another seed. In rev-vdW-DF2 its top was over 0.1 eV lower (about 14% of a typical barrier) in 24, and that much higher in 11. Only 10 of the lower ones were converged saddles that lead to the products, and those were at most 0.5 eV lower.", "As a test of the program alone, VASP made r²SCAN+rVV10 single points on the same structures for 1099 steps of smaller fragments without spin. Its barriers differed from our DFT code's by a mean 0.004 eV (0.6% of their mean size), and by at most 0.03."], "outcome": "The top is a saddle that was converged on DFT's forces, with a negative curvature along its mode. DFT relaxations from its two sides gave the structures before and after it. Those could stop at 0.05 eV/Å, so either may be a shelf and no true minimum.", "top_above_the_reactants_eV": {"rev-vdW-DF2": 1.33, "r²SCAN+rVV10": 1.4, "optB88-vdW": 1.4, "RPBE": 1.4, "range": "0.07 eV, 5% of their mean size (0.07 eV without RPBE)"}, "reaction_energy_eV": {"rev-vdW-DF2": 0.05, "r²SCAN+rVV10": 0.03, "optB88-vdW": 0.08, "RPBE": 0.12, "range": "0.09 eV, of values near zero (0.05 eV without RPBE)", "signs": "too near zero to tell"}, "rates": {"about": "By transition-state theory, at kT/h over the highest in free energy of the top and the two sides, with no tunnelling, diffusion or count of equivalent paths. Where two fragments meet, a constant is per site, and is to be multiplied by both coverages. The adsorbate's atoms vibrate harmonically on a rigid slab, with imaginary modes and those under 50 cm⁻¹ raised to that, which understates the entropy of what is loosely bound.", "°C": [200, 300, 400], "forward": {"rev-vdW-DF2_zero_point_change_to_the_top_eV": -0.18, "rev-vdW-DF2_prefactor_over_the_top_at_300_°C_per_s": "8.2e+12", "log10_rate_constant_per_s": {"rev-vdW-DF2": [0.6, 2.8, 4.4], "r²SCAN+rVV10": [-0.1, 2.2, 3.9], "optB88-vdW": [-0.1, 2.3, 3.9], "RPBE": [-0.2, 2.2, 3.8], "range": [0.8, 0.6, 0.6], "range_without_RPBE": [0.7, 0.6, 0.5]}}, "backward": {"rev-vdW-DF2_zero_point_change_to_the_top_eV": -0.13, "rev-vdW-DF2_prefactor_over_the_top_at_300_°C_per_s": "6.0e+12", "log10_rate_constant_per_s": {"rev-vdW-DF2": [0.5, 2.6, 4.2], "r²SCAN+rVV10": [-0.3, 2.0, 3.6], "optB88-vdW": [0.1, 2.4, 3.9], "RPBE": [0.5, 2.6, 4.2], "range": [0.8, 0.6, 0.6], "range_without_RPBE": [0.8, 0.6, 0.6]}}}, "in_rev-vdW-DF2": {"apart": {"NH2*": "N to 2 Ru", "O*": "O to 3 Ru", "NH*": "N to 3 Ru", "OH*": "O to 3 Ru"}, "along_the_path": {"before": {"eV_against_the_top_on_the_structures_mesh": -1.13, "parting_N1–H2_Å": 1.03, "forming_H2–O4_Å": 2.24, "bonded": "N to 2 Ru; O to 3 Ru"}, "top": {"eV_against_the_top_on_the_structures_mesh": 0.0, "parting_N1–H2_Å": 1.37, "forming_H2–O4_Å": 1.23, "bonded": "N to 3 Ru; O to 3 Ru"}, "after": {"eV_against_the_top_on_the_structures_mesh": -1.11, "parting_N1–H2_Å": 3.32, "forming_H2–O4_Å": 0.97, "bonded": "N to 3 Ru; O to 3 Ru"}}, "at_the_top": {"bonds_to_the_slab_Å": {"N1–Ru(s)": [2.05, 2.1, 2.25], "O4–Ru(s)": [2.04, 2.14, 2.23]}, "own_bonds_Å": {"N1–H3": 1.03, "H2–O4": 1.23}, "bader_charge_e": -1.18, "bader_charges_e": {"N1": -1.13, "H2": 0.52, "H3": 0.39, "O4": -0.97}, "work_function_eV": {"clean": 5.3, "with_it": 5.01}, "d_band_centre_of_the_bonded_atoms_when_clean_eV": -1.46, "largest_move_of_a_slab_atom_Å": 0.09, "wavenumbers_cm-1": "1532i 227 281 322 423 445 496 646 712 1044 1473 3325", "structure_Å": "N1 0.00 0.00 1.47; H2 0.58 -1.19 1.82; H3 -0.04 0.57 2.32; O4 1.22 -2.16 1.44; Ru(s) -1.37 -0.61 0.06; Ru(s) 1.45 -0.55 0.05; Ru(s) 0.05 1.74 0.04; Ru(s) 0.00 -3.01 0.04; Ru(s) 2.76 -2.96 0.05"}}, "run_times": ["a search for a fragment's poses with the learned potential PET-MAD (67 atoms): 60 s on 16 vCPUs (AMD EPYC).", "a search for a step's saddles with the learned potential PET-MAD (68 atoms): 445 s on 16 vCPUs (AMD EPYC).", "rev-vdW-DF2 search for a saddle and its ends in our DFT code, with the learned potential PET-MAD choosing the steps (68 atoms): 372 s on 16 vCPUs (AMD EPYC).", "rev-vdW-DF2 relaxation of a slab in our DFT code (64 atoms): 29 s on 16 vCPUs (AMD EPYC).", "rev-vdW-DF2 single point on a slab in our DFT code, with a search for lower electronic states, 3 runs (64 to 68 atoms): 16 to 310 s each on 16 vCPUs (AMD EPYC).", "r²SCAN+rVV10 single point on a slab in our DFT code, with a search for lower electronic states, 2 runs (64 to 68 atoms): 95 to 130 s each on 16 vCPUs (AMD EPYC).", "optB88-vdW single point on a slab in our DFT code, with a search for lower electronic states, 2 runs (64 to 68 atoms): 32 to 44 s each on 16 vCPUs (AMD EPYC).", "RPBE single point on a slab in our DFT code, with a search for lower electronic states, 2 runs (64 to 68 atoms): 24 to 28 s each on 16 vCPUs (AMD EPYC).", "searches for saddles and their ends with a learned potential, and not DFT (68 atoms): 16 s on one shared H100.", "rev-vdW-DF2 force constants of an adsorbate by finite differences in our DFT code (68 atoms): 252 s on 16 vCPUs (AMD EPYC)."]}